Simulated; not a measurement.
{"what": "Modifying a surface, as before an etch: added S, on bare Mo(100)", "coverage": "1 S atom in the cell, which is 1.3 per nm², or 1/8 for each (1×1) cell of the unreconstructed face", "series": "The coverage changes, through 1, 2, 4, 6, 8 and 12 in the cell.", "method": "Plane-wave PAW DFT in our DFT code, with a smooth cutoff centred on 570 eV, a shifted 4×4 mesh, a dipole correction, and Gaussian smearing of 0.2 eV, extrapolated to zero. Slabs and gases were relaxed in r²SCAN+rVV10. RPBE and rev-vdW-DF2 are single points on the r²SCAN+rVV10 structures and lattice, and of those only rev-vdW-DF2 has dispersion. The cell keeps the untreated lattice, so a modified layer can be strained. Energies have no zero-point, thermal or spin–orbit terms, and none is a barrier. Each slab's energy had a search for lower electronic states, spin-polarised ones included. Each gas is the lowest of a few shapes, in each functional's own lowest spin, which needn't be the measured ground state.", "starting_surface": "Mo₅₆, over 79.1 Å². The slab was cut from the bulk crystal, with 7 atomic layers. The lowest 2 are held at the bulk's places. It lacks any reconstruction that needs a larger cell or another number of atoms, which the real clean face can have.", "search": "Basin hopping with short anneals, on the learned potentials PET-MAD-XS and PET-MAD-S (1.6), which have no spin, tried 6,096 structures, with the added atoms on the surface, in its bonds and beneath it. The surface's own atoms could move, but none was added or lost. A structure didn't count if a molecule had come off, if two like added atoms had bonded, if one lay among the held atoms, or if it stood over 6 Å above the starting top. DFT calculated 2 of them and relaxed 2, with PET-MAD-S choosing the optimiser's steps. The lowest in this cell needn't be the real surface's form, nor one that it can reach.", "known_errors": "This kind's check against measurements passed for structures, and missed for energies and levels. In r²SCAN+rVV10, 25 bond lengths of adatoms on metals, Si and Ge were off by a mean 1.3% (0.03 Å), and the commonest site was right in all 30 layers, though for I on Ni(100) the lowest structure was a rebuilt one, and not the measured overlayer. It overbound H, O, Cl and I on metals by a mean 12% of the bond to the free atom (0.41 eV in 14 cases, against a mark of 8%), and by 28% in the four with a halogen. On those 14, rev-vdW-DF2 erred by 12% and RPBE by 5%. They take the lowest calculated coverage, which can be below the measured one. In r²SCAN+rVV10, eight changes of a work function, ionisation energy or electron affinity were off by a mean 38% (0.51 eV, against a mark of 25%), and 11 of 12 measured signs were right. The largest error was 87% (2.6 eV), for O on diamond, where the search found a rebuilt layer that the real surface needn't have. Against nine measured enthalpies of reactions among main-group gases, the bare electronic energies were off by a mean 2% (0.16 eV) in r²SCAN+rVV10, 8% in RPBE, 5% in rev-vdW-DF2 and 2% in HSE06. Against four of tungsten's fluorides, which also lack spin–orbit coupling, r²SCAN+rVV10 overbound by a mean 7% (0.9 eV). Removal energies haven't been checked against measurements, and aren't etch rates. They can jump by several eV between coverages, with how well the hole heals. Of about 1,600 whose remaining atoms another calculation also reached, a fifth were over 10% lower with the rest in its lowest known form. RPBE's removal energies can be far below the others'. In one test each on Si, TiN and HfO₂, relaxing the slabs in RPBE at its own volume raised them by 1, 5 and 19% (up to 0.65 eV), which closed under a fifth of that difference. A second search, twice as hard and from another seed, ended over 0.05 eV a cell above or below the first in 3 of 78 plain overlayers, and in 33 of 76 rebuilt layers. Those 33 differed by a median 3% of the mean reaction energy (0.04 eV), and four by over 10%. On the same structures and one k-point, VASP differed from our DFT code by a mean 0.7% in both 173 reaction energies (0.01 eV) and 100 removal energies (0.03 eV). ", "doubts": ["Some of these results are doubtful; see the notes after them."], "lowest_structure_in_r²SCAN+rVV10": "The added atoms lie on the surface, and break none of its back bonds. These changes count from a shifted, turned or mirrored copy of the starting surface, which is nearer to this structure.", "reaction_energies_eV (negative is downhill)": [{"reaction": "1/2 S₂(g) → S(surface)", "mean_from_the_starting_surface": {"r²SCAN+rVV10": -4.41, "RPBE": -3.67, "rev-vdW-DF2": -4.2}, "methods_on_its_sign": "they agree"}, {"reaction": "S(g) → S(surface)", "mean_from_the_starting_surface": {"r²SCAN+rVV10": -6.84, "RPBE": -6.01, "rev-vdW-DF2": -6.66}, "methods_on_its_sign": "they agree"}, {"reaction": "H₂S(g) → S(surface) + H₂(g)", "mean_from_the_starting_surface": {"r²SCAN+rVV10": -3.6, "RPBE": -2.9, "rev-vdW-DF2": -3.43}, "methods_on_its_sign": "they agree"}], "taking_off_an_atom": {"about": "The energy to take one atom of the surface into the gas, alone or with ligands from within 5 Å. PET-MAD-S ranked up to 12 unlike atoms that have enough within that reach, mostly with only their own and the nearest others, and DFT relaxed what the easiest of those left behind. That had no further search, so each value is an upper bound on its reaction's energy in this cell. A lone atom was taken from a modified site. Bonds and moves are net changes, since a like atom can drop into the hole. Only these products were tried.", "from_this_surface": [{"leaves_as": "Mo(g)", "its_unpaired_electrons_in_r²SCAN+rVV10": 6, "energy_eV": {"r²SCAN+rVV10": 6.35, "RPBE": 5.89, "rev-vdW-DF2": 7.1}, "methods_on_the_sign": "they agree", "bonds_cut": {"Mo–Mo": 4, "Mo–S": 1}, "atoms_tried": 3, "largest_move_of_the_rest_Å": 0.28, "doubts": ["Some of these results are doubtful; see the notes after them."], "notes_on_the_results": {"doubts": ["It's magnetic in r²SCAN+rVV10 (11.8 μB over all atoms) but hardly or not at all in RPBE, so that may be r²SCAN's known excess of magnetism."]}}], "from_the_starting_surface": [{"leaves_as": "Mo(g)", "its_unpaired_electrons_in_r²SCAN+rVV10": 6, "energy_eV": {"r²SCAN+rVV10": 6.42, "RPBE": 5.95, "rev-vdW-DF2": 7.12}, "methods_on_the_sign": "they agree", "bonds_cut": {"Mo–Mo": 6}, "atoms_tried": 3, "largest_move_of_the_rest_Å": 0.22, "doubts": ["Some of these results are doubtful; see the notes after them."], "notes_on_the_results": {"doubts": ["It's magnetic in r²SCAN+rVV10 (11.4 μB over all atoms) but hardly or not at all in RPBE, so that may be r²SCAN's known excess of magnetism."]}}]}, "the_modified_layer": {"about": "All in r²SCAN+rVV10, as means over each group. For the surface's own atoms, two numbers are the values before and after the modification. Bonds are judged by distance. A back bond joins two of the starting surface's atoms, other than H and terminal groups, and counts as broken once it's 25% longer or another atom has gone into it. ICOHP (more negative for a stronger covalent bond, and not a bond energy) and the bond order ICOBI come from our DFT code's own, still provisional projection, and compare only between bonds of the same elements. Bader's charges are left out where their basins are in doubt. Löwdin's depend on the projection, and show only trends.", "added_atoms": [{"atoms": "1 S, bonded to 5 Mo", "height_over_those_Å": 1.53, "Bader_charge_e": -1.05, "Löwdin_charge_e": -0.36, "S–Mo": {"length_Å": 2.546, "range_Å": [2.5, 2.72], "ICOHP_eV": -2.3, "ICOBI": 0.36}}], "lowest_and_highest_added_atom_over_the_starting_top_Å": [1.24, 1.24], "mean_distance_to_the_nearest_like_added_atom_Å": {"S": 8.89}, "the_surface's_atoms": [{"atoms": "5 Mo, bonded to 1 S of the added atoms", "rise_Å": 0.0, "Bader_charge_e": [-0.07, 0.14], "change_of_Löwdin_charge_e": 0.08, "back_bonds_an_atom": {"before": 6.4, "kept": 6.4}, "kept_back_bonds": {"to": "Mo", "length_Å": [2.709, 2.75], "ICOHP_eV": [-2.16, -1.94], "ICOBI": [0.591, 0.516]}}], "broken_back_bonds_in_the_cell": 0, "the_cell's_net_and_summed_absolute_moments_μB": {"before": [6.67, 10.8], "after": [7.21, 11.5], "note": "9.1 of that last sum lies on the held atoms at the slab's back, and not in the modified layer."}}, "levels_eV": {"work_function_before_and_after": {"r²SCAN+rVV10": [4.15, 4.03], "RPBE": [3.91, 3.83], "rev-vdW-DF2": [4.36, 4.28]}, "its_change": {"r²SCAN+rVV10": -0.12, "RPBE": -0.08, "rev-vdW-DF2": -0.08}}, "other_structures": {"others_that_r²SCAN+rVV10_relaxed_to_within_0.01_to_0.2_eV_a_cell": 0}, "structure": {"about": "Relaxed in r²SCAN+rVV10, in Cartesian Å, and without its 32 deepest atoms.", "cell": [[8.893, 0.0, 0.0], [0.0, 8.893, 0.0], [0.0, 0.0, 29.0]], "added": ["S 6.65 2.20 12.54"], "others": ["Mo 6.78 0.03 11.31", "Mo 4.48 2.34 11.31", "Mo 8.83 2.34 11.30", "Mo 6.78 4.38 11.30", "Mo 2.30 4.18 11.30", "Mo 8.62 6.75 11.30", "Mo 2.25 8.87 11.24", "Mo 4.43 6.70 11.24", "Mo 2.23 6.68 9.92", "Mo 4.43 8.87 9.89", "Mo 4.44 4.46 9.87", "Mo 0.01 8.88 9.87", "Mo 0.02 4.47 9.86", "Mo 2.22 2.19 9.84", "Mo 6.64 6.67 9.83", "Mo 6.67 2.22 9.82", "Mo 2.23 4.45 8.27", "Mo 0.00 6.67 8.27", "Mo 0.01 2.22 8.27", "Mo 6.67 4.46 8.27", "Mo 4.44 2.22 8.26", "Mo 6.67 8.89 8.26", "Mo 2.22 8.88 8.24", "Mo 4.43 6.67 8.24"]}, "notes_on_the_results": {"doubts": ["It's magnetic in r²SCAN+rVV10 (11.5 μB over all atoms) but hardly or not at all in RPBE, so that may be r²SCAN's known excess of magnetism.", "Of the starting surface: It's magnetic in r²SCAN+rVV10 (10.8 μB over all atoms) but hardly or not at all in RPBE, so that may be r²SCAN's known excess of magnetism."]}, "run_times": ["r²SCAN+rVV10 relaxation of the starting surface in our DFT code, with other functionals' single points (56 atoms): 2,791 s on 32 vCPUs (AMD EPYC).", "r²SCAN+rVV10 relaxations of a gas in our DFT code, with other functionals' single points, 5 runs (1 to 3 atoms): 29 to 924 s each on 8 vCPUs (AMD EPYC).", "r²SCAN+rVV10 relaxations with the treatment undone, in our DFT code (56 atoms): 1,173 s on 32 vCPUs (AMD EPYC).", "r²SCAN+rVV10 relaxations of the surfaces that products leave behind, in our DFT code, with other functionals' single points, 2 runs (55 to 56 atoms): 1,841 to 2,952 s each on 32 vCPUs (AMD EPYC).", "basin hopping on the learned potentials PET-MAD-XS and PET-MAD-S (1.6), 2 runs (57 atoms): 456 to 766 s each on 16 vCPUs (AMD EPYC, Intel Xeon).", "r²SCAN+rVV10 relaxations of a coverage's candidates in our DFT code, with other functionals' single points (57 atoms): 3,285 s on 32 vCPUs (AMD EPYC)."]}